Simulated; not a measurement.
{"formula": "AgHg2RhF8", "space_group": "P2/m", "property": "band gap", "method": {"name": "HSE06, without phonons or spin–orbit coupling, but for the values that name the coupling", "program": "dft", "known_error": "In our tests on 13 compounds of Ru, Rh or Os without moments, to which it gave under 2.3 eV, HSE06's gap was always wider than the measured one, by 0.35 eV on average."}, "notes": ["The change that spin–orbit coupling makes to the gap is from HSE06 made self-consistent with it.", "Coordinates of k are in the reciprocal axes of the conventional cell."], "caution": "The crystal's structure or ground state is in some doubt; see the notes after the results.", "values": {"band_gap_eV": 2.09, "gap_type": "indirect", "valence_top_at": "zone-boundary point k = (0.5, 0, −0.5)", "conduction_bottom_at": "Γ", "least_direct_gap_eV": 2.2, "least_direct_gap_at": "Γ", "band_gap_with_spin_orbit_eV": 2.05, "least_direct_gap_with_spin_orbit_eV": 2.12}, "structure": {"cell": {"a": 4.225, "b": 7.397, "c": 5.28, "beta": 100.56}, "sites": [["Ag", "1a", 0, 0, 0], ["Hg", "2l", 0.5, 0.2468, 0.5], ["Rh", "1b", 0, 0.5, 0], ["F", "2m", 0.4543, 0, 0.743], ["F", "2n", 0.4239, 0.5, 0.2284], ["F", "4o", 0.0593, 0.2977, 0.766]], "relaxed_in": "r²SCAN+rVV10", "starting_structure": "a calculated one from the Alexandria database"}, "ground_state": {"method": "r²SCAN+rVV10", "program": "dft", "energy_above_hull_meV_per_atom": 38, "band_gap_eV": 0.57, "band_gap_with_spin_orbit_eV": 0.55, "magnetic_order": "none"}, "notes_on_the_results": {"notes": ["The remaining notes are on the crystal's structure and ground state.", "The crystal's strongest bonds, judged by their lengths, formed layers before its relaxation, and now form a three-dimensional network."]}, "run_times": {"this_property": ["HSE06 single point with band energies (12 atoms, 90 k-points, bands at 7 k-points): 20 s on 16 vCPUs (Intel Xeon).", "HSE06 single point (12 atoms, 24 k-points): 6 s on 16 vCPUs (Intel Xeon).", "HSE06+SOC single point (12 atoms, 24 k-points): 50 s on 16 vCPUs (Intel Xeon).", "Together these used 20 vCPU-minutes."]}}